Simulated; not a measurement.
{"formula": "Mn5O9F", "space_group": "P1", "property": "relaxed structure and formation energy", "method": {"name": "r²SCAN+U+rVV10 (U = 1.7 eV on Mn)", "program": "dft", "known_error": "On oxides and halides with a U in our tests, it missed measured formation enthalpies by 0.03 eV per atom and volumes by 2% on average. Its competing phases and elements may have used any of our builds. Put on one zero, their energies agreed within 0.13 meV per atom in nine of ten, but about one magnetic run in fifty ended in another state."}, "notes": ["A learned potential took the relaxation's first steps, and DFT finished it. No distortion of lower symmetry was looked for, except any that an order of spins or orbitals brings, so the crystal may be unstable against one.", "The hull is built from a list of measured and predicted phases of these elements, in the same method. Most of those were relaxed by a learned potential and then loosely by DFT, which in a few left the potential's cell as it was.", "The energies of the metals with a U, and of O₂, F₂ and Cl₂, each have a shift that is fitted to measured formation enthalpies.", "In our tests on fluorides of Cr and Co, the method favoured the metal's higher valence by about 0.2 eV per metal atom, which bears on the energy above the hull.", "A label such as Mn1 counts that element's sites, in the structure's order.", "The formation energy is relative to Mn's fitted energy, O₂'s fitted energy and F₂'s fitted energy.", "Our list of phases has no other structure of this formula, so none was compared.", "In our tests on oxides, the gap in r²SCAN with a U missed measured ones by 0.5 eV on average, and was about as often too wide as too narrow.", "r²SCAN+U+rVV10 can choose the wrong magnetic order, or give one to a crystal that really has none."], "caution": "Some of these results are doubtful; see the notes after them.", "structure": {"cell": {"a": 4.676, "b": 5.007, "c": 7.682, "alpha": 71.97, "beta": 70.06, "gamma": 79.68}, "sites": [["Mn", "1a", 0, 0, 0], ["Mn", "1a", 0.0001, 0.415, 0.2083], ["Mn", "1a", 0.978, 0.7953, 0.4211], ["Mn", "1a", 0.9912, 0.1969, 0.6113], ["Mn", "1a", 0.9964, 0.5902, 0.8116], ["O", "1a", 0.2009, 0.8408, 0.5757], ["O", "1a", 0.2033, 0.4463, 0.3755], ["O", "1a", 0.2137, 0.243, 0.767], ["O", "1a", 0.216, 0.655, 0.9678], ["O", "1a", 0.7642, 0.5153, 0.6809], ["O", "1a", 0.7825, 0.942, 0.8567], ["O", "1a", 0.7891, 0.1598, 0.4416], ["O", "1a", 0.7928, 0.3446, 0.0533], ["O", "1a", 0.7916, 0.7558, 0.2417], ["F", "1a", 0.2488, 0.0773, 0.1399]], "relaxed_in": "r²SCAN+U+rVV10 (U = 1.7 eV on Mn)", "before_relaxation": {"source": "a calculated one from the Materials Project", "space_group": "P1", "cell": {"a": 5.075, "b": 5.115, "c": 7.844, "alpha": 71.92, "beta": 71.52, "gamma": 80.15}, "sites": [["Mn", "1a", 0, 0, 0], ["Mn", "1a", 0.0013, 0.4128, 0.2074], ["Mn", "1a", 0.9837, 0.7938, 0.4194], ["Mn", "1a", 0.9935, 0.1957, 0.6101], ["Mn", "1a", 0.9961, 0.5902, 0.8107], ["O", "1a", 0.1871, 0.8404, 0.5786], ["O", "1a", 0.1896, 0.4455, 0.3776], ["O", "1a", 0.1972, 0.2435, 0.7703], ["O", "1a", 0.1981, 0.6549, 0.9705], ["O", "1a", 0.7842, 0.5158, 0.6734], ["O", "1a", 0.7989, 0.9418, 0.8512], ["O", "1a", 0.8074, 0.156, 0.4377], ["O", "1a", 0.8086, 0.3432, 0.0488], ["O", "1a", 0.809, 0.7545, 0.2385], ["F", "1a", 0.2323, 0.0744, 0.1444]]}}, "values": {"formation_energy_eV_per_atom": -1.835, "energy_above_hull_meV_per_atom": 124, "band_gap_eV": 0.86, "gap_is_direct": false, "least_direct_gap_eV": 1.0, "density_g_per_cm3": 4.54, "volume_Å3_per_atom": 10.68, "magnetic_order": "ferromagnetic", "kind_of_order_is_decided_in_this_method": false, "net_moment_μB_per_formula_unit": 16.0, "dimensions_of_bonding": 2, "is_polar": true, "nearest_neighbours_Å": {"Mn–O": 1.84, "Mn–F": 1.98}, "neighbours": {"Mn1 and Mn2": "5 O at 1.84 to 1.92 Å and 1 F at 1.98 Å [MnO₅F octahedron, angles 79 to 102°]", "Mn3": "5 O (2 at 1.91, 2 at 1.94 and 1 at 2.09 Å) and 1 F at 2.27 Å [MnO₅F octahedron, uneven bonds, angles 78 to 105°]", "Mn4 and Mn5": "6 O at 1.86 to 1.96 Å [MnO₆ octahedron, angles 79 to 103°]", "O1, O2, O3, O4, O6, O7, O8 and O9": "3 Mn at 1.84 to 1.96 Å", "O5": "3 Mn (1 at 1.86, 1 at 1.87 and 1 at 2.09 Å)", "F": "3 Mn (2 at 1.98 and 1 at 2.27 Å, the nearest two 98° apart)"}, "shortest_distances_of_other_pairs_Å": {"Mn–Mn": 2.84}, "lowest_mixture_of_other_formulas": [{"formula": "MnO2", "space_group": "P4_2/mnm", "share_of_atoms": 0.9, "formation_energy_eV_per_atom": -1.849, "structure_is_from": "the Materials Project"}, {"formula": "MnF2", "space_group": "Pbcn", "share_of_atoms": 0.1, "formation_energy_eV_per_atom": -2.944, "structure_is_from": "the Materials Project"}], "energy_above_that_mixture_meV_per_atom": 124}, "notes_on_the_results": {"notes": ["Another state ties with parallel spins, which are shown by convention.", "Through their 5 O and 1 F, Mn1 to Mn3 each share edges with 6 Mn. Through their 6 O, Mn4 and Mn5 each share edges with 6 Mn.", "The strongest bonds, judged by their lengths, form layers, and the shortest contact between those is O–F at 2.83 Å.", "The MnF₂ in the mixture lies 3 meV per atom below its usual form, which is in space group P4_2/mnm (COD 9007535).", "The magnetic order is undecided, since the lowest states are too close to rank with confidence.", "The gap depends on the order: in r²SCAN+U+rVV10 and on the same k-points, another state, with opposed spins and no net moment, has a gap that is 0.28 eV wider.", "Occupations of the d shells' natural orbitals, out of 1 for each spin, with U = 1.7 eV on Mn: Mn1, majority 0.99 × 3, 0.53, 0.51 and minority 0.33, 0.29, 0.11 × 3; Mn2, majority 0.99 × 3, 0.54, 0.51 and minority 0.32, 0.29, 0.11 × 2, 0.10; Mn3, majority 0.99 × 3, 0.98, 0.47 and minority 0.26, 0.15, 0.08, 0.07, 0.06; Mn4, majority 0.99 × 3, 0.52 × 2 and minority 0.32, 0.30, 0.11 × 2, 0.09. Other sites are left out.", "The electrons with a U may settle in several states, and this is the lowest that a search found in this cell.", "The band gap is indirect, from the zone-boundary point k = (0.5, 0, 0.5) to a point near k = (0.25, 0.36, 0.64). Both edges of the gap belong to the majority spin. The least direct gap within one spin lies at a point near k = (0.35, 0.35, 0.75). Here k is in the reciprocal axes of the conventional cell."]}, "run_times": {"relaxation_and_ground_state": ["The learned potential PET-OMat, first guess at the structure, which DFT may not use (15 atoms): 9 s on 4 vCPUs (Intel Xeon).", "r²SCAN+U+rVV10 single point, 57 runs (spin-polarised): from 12 s (15 atoms, 60 k-points) to 44 s (60 atoms, 36 k-points, light settings) on 16 vCPUs (AMD EPYC), summing to 19 min.", "r²SCAN+U+rVV10 single point, 2 runs (15 atoms, 40 k-points, spin-polarised, light settings): 19 to 20 s each on 4 vCPUs (AMD EPYC).", "r²SCAN+U+rVV10 search for the lowest filling of the orbitals, 2 runs (15 atoms, 18 k-points, spin-polarised, light settings): 19 to 44 s each on 4 vCPUs (AMD EPYC).", "r²SCAN+U+rVV10 relaxation, 13 runs (spin-polarised): from 25 s (15 atoms, 120 k-points, 2 steps) to 2.0 min (30 atoms, 160 k-points, 2 steps) on 16 vCPUs (AMD EPYC), summing to 12 min.", "r²SCAN+U+rVV10 single point with band energies, 4 runs (15 atoms, 320 k-points, spin-polarised): from 38 s (bands at 15 k-points) to 69 s (bands at 228 k-points) on 16 vCPUs (AMD EPYC), summing to 3.6 min.", "Together these used 9.4 vCPU-hours."]}}